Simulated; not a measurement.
{"formula": "TlCdZrF7", "space_group": "Cmcm", "property": "band gap", "method": {"name": "HSE06, without phonons or spin–orbit coupling, but for the values that name the coupling", "program": "dft", "known_error": "In our tests on ten halides of Tl or Pb, HSE06 without spin–orbit coupling missed the measured gap by 0.3 eV on average, either way."}, "notes": ["The change that spin–orbit coupling makes to the gap is from HSE06 made self-consistent with it.", "In our tests on five halides of Tl or Pb, HSE06's gap with the coupling was 0.4 to 1.0 eV narrower than the measured one.", "Coordinates of k are in the reciprocal axes of the conventional cell."], "structure": {"cell": {"a": 6.835, "b": 11.073, "c": 8.512}, "sites": [["Tl", "4a", 0, 0, 0], ["Cd", "4c", 0, 0.3077, 0.25], ["Zr", "4c", 0, 0.693, 0.25], ["F", "4c", 0, 0.5094, 0.25], ["F", "8f", 0, 0.2962, 0.5132], ["F", "8g", 0.1774, 0.8493, 0.25], ["F", "8g", 0.2043, 0.1413, 0.25]], "relaxed_in": "r²SCAN", "starting_structure": "a calculated one from the Materials Project"}, "values": {"band_gap_eV": 6.4, "gap_type": "direct", "valence_top_at": "zone-boundary point k = (0, 1, 0)", "conduction_bottom_at": "zone-boundary point k = (0, 1, 0)", "least_direct_gap_eV": 6.4, "band_gap_with_spin_orbit_eV": 6.19, "least_direct_gap_with_spin_orbit_eV": 6.19}, "ground_state": {"method": "r²SCAN", "program": "dft", "energy_above_hull_meV_per_atom": 2, "band_gap_eV": 5.63, "band_gap_with_spin_orbit_eV": 5.4, "magnetic_order": "none"}, "run_times": {"this_property": ["HSE06 single point with band energies (20 atoms, 3×3×3 k-mesh, bands at 5 k-points): 28 s on 16 vCPUs (AMD EPYC).", "HSE06 single point (20 atoms, 16 k-points): 15 s on 16 vCPUs (AMD EPYC).", "HSE06+SOC single point (20 atoms, 16 k-points): 68 s on 16 vCPUs (AMD EPYC).", "Together these used 30 vCPU-minutes."]}}